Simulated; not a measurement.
{"formula": "Sr2TiS8O28", "space_group": "P2_1/c", "property": "spin–orbit splittings at the band edges", "method": {"name": "r²SCAN with spin–orbit coupling", "program": "dft", "known_error": "In our tests on 11 semiconductors with no atom heavier than tellurium, r²SCAN's split-off energies were typically 5% under the measured ones (in Carrier and Wei, arXiv:cond-mat/0403409), while its gaps are usually too narrow, and its spin splittings have had only one test against measurement (Sakano et al., arXiv:1205.3005)."}, "notes": ["The bands, and so the gap, were made self-consistent with spin–orbit coupling, with no atom moved.", "The crystal has an inversion, which with time reversal keeps every level twofold, so no band's spins are split.", "The remaining notes are on the crystal's structure and ground state.", "The gap in r²SCAN is typically 20 to 30% too narrow, by our tests."], "values": {"r²SCAN_gap_without_the_coupling_eV": 2.25, "r²SCAN_gap_with_the_coupling_eV": 2.25, "valence_top_at": "Γ", "conduction_bottom_at": "Γ", "valence_spin_splitting_meV": 0, "valence_spin_splitting_coefficient_α_eV_Å": 0, "conduction_spin_splitting_meV": 0, "conduction_spin_splitting_coefficient_α_eV_Å": 0}, "structure": {"cell": {"a": 6.975, "b": 13.24, "c": 13.461, "beta": 113.69}, "sites": [["Sr", "4e", 0.354, 0.135, 0.6572], ["Ti", "2a", 0, 0, 0], ["S", "4e", 0.1129, 0.7264, 0.5909], ["S", "4e", 0.1857, 0.5267, 0.8951], ["S", "4e", 0.2775, 0.0864, 0.2357], ["S", "4e", 0.2919, 0.1535, 0.9383], ["O", "4e", 0.0234, 0.6925, 0.0168], ["O", "4e", 0.0367, 0.0409, 0.66], ["O", "4e", 0.0592, 0.193, 0.86], ["O", "4e", 0.0994, 0.0268, 0.1537], ["O", "4e", 0.1295, 0.6328, 0.5316], ["O", "4e", 0.2265, 0.0841, 0.339], ["O", "4e", 0.2607, 0.1909, 0.2058], ["O", "4e", 0.2467, 0.0617, 0.9916], ["O", "4e", 0.2616, 0.0046, 0.5063], ["O", "4e", 0.31, 0.6009, 0.8695], ["O", "4e", 0.2973, 0.7428, 0.6862], ["O", "4e", 0.3801, 0.126, 0.8634], ["O", "4e", 0.3933, 0.2298, 0.0169], ["O", "4e", 0.4726, 0.0368, 0.2568]], "relaxed_in": "r²SCAN", "starting_structure": "a guess, made by putting other elements into another crystal's structure, and relaxing or resizing it with learned potentials"}, "ground_state": {"method": "r²SCAN", "program": "dft", "energy_above_hull_meV_per_atom": 0, "magnetic_order": "none"}, "notes_on_the_results": {"notes": ["Without the coupling, neither edge is a threefold level that lies clear of the other bands, so no split-off energy is given."]}, "run_times": {"this_property": ["r²SCAN+SOC single point with band energies (78 atoms, 12 k-points, with a search for the band edges over many further k-points): 96 s on 16 vCPUs (Intel Xeon)."]}}